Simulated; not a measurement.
{"formula": "Sc2MgGaC", "space_group": "P4/mmm", "property": "orbital make-up of the electronic states", "method": {"name": "r²SCAN, with Löwdin's projections of the states", "program": "our DFT code", "known_error": "In our tests on 61 crystals, our DFT code and VASP agreed within 0.05 eV on a centre and 1 point on a share nine times in ten, but another choice of orbitals often changes a share by 10 to 60% of itself, and typically moves a centre by 0.1 eV, or by 0.3 for an early metal's d and 0.7 for a metal's p."}, "notes": ["Our DFT code projects the states on free atoms' orbitals, made orthogonal by Löwdin's method, and our own script averages over energy, so counts and shares are approximate.", "A shell's centre is the mean energy of the middle 80% of its filled states, over all its element's atoms, and its marks are the means around their 10% and 90% points. Its count includes its share of the bonds, so a formally empty shell has one too.", "Energies are from the Fermi level, and states are counted down to −17 eV. A shell may have gaps between its marks, so its centre is a mean and needn't be a level. Weight in a distant band can pull a mark far out, and the centre too.", "Densities of states are of both spins, and are converged to about 5%, except beside narrow peaks and in dips. Those at the Fermi level are averaged over about 0.1 eV, so beside a steep edge they take in its tail.", "The rest of the states lies in shells that aren't named, such as most elements' outer s, or in no orbital, as between the atoms. Most metals' empty p shells aren't projected on, so their neighbours' counts and shares take in part of that weight.", "The d shell of Sc is wide enough to take in part of the neighbours' states, so its weight in the filled states and at the Fermi level can be too high."], "values": {"filled_shells": {"Sc 3d": {"electrons_per_atom": 1.8, "centre_eV": -1.91, "lower_mark_eV": null, "upper_mark_eV": -0.3}, "Ga 4s": {"electrons_per_atom": 1.4, "centre_eV": -6.05, "lower_mark_eV": -6.7, "upper_mark_eV": -3.3}, "Ga 4p": {"electrons_per_atom": 2.9, "centre_eV": -1.47, "lower_mark_eV": -3.7, "upper_mark_eV": -0.3}, "C 2p": {"electrons_per_atom": 3.8, "centre_eV": -2.39, "lower_mark_eV": -3.9, "upper_mark_eV": -1.0}}, "states_at_the_fermi_level_per_eV_per_atom": 0.53, "mean_states_per_eV_per_atom_in_ranges_from_the_fermi_level": {"−1.5 to 0 eV": 0.66, "−0.3 to 0 eV": 0.5, "0 to 0.3 eV": 0.5, "0 to 1.5 eV": 0.3}, "shares_at_the_fermi_level_percent": {"Sc 3d": 48, "Ga 4p": 36, "C 2p": 10, "Ga 4s": 1, "the rest": 5}, "states_at_the_fermi_level_per_eV_per_atom_of_its_element": {"Sc 3d": 0.63, "Ga 4s": 0.018, "Ga 4p": 0.96, "C 2p": 0.27}}, "structure": {"cell": {"a": 4.48, "c": 4.319}, "sites": [["Sc", "2e", 0, 0.5, 0.5], ["Mg", "1a", 0, 0, 0], ["Ga", "1c", 0.5, 0.5, 0], ["C", "1b", 0, 0, 0.5]], "relaxed_in": "r²SCAN", "starting_structure": "a calculated one from the Alexandria database"}, "ground_state": {"method": "r²SCAN", "program": "our DFT code", "energy_above_hull_meV_per_atom": 68, "magnetic_order": "none"}, "notes_on_the_results": {"notes": ["Part of Sc 3d lies far down, among the s bands, which pull its lower mark down to −6.3 eV, so that isn't given as a value.", "Within 1.5 eV of the Fermi level the density of states, per eV and atom and averaged over about 0.1 eV, is highest (1.14) at −1.35 eV. It stays above half of that from −1.68 to −1.07 eV, which reaches beyond those 1.5 eV. Within 1.5 eV of the Fermi level it is lowest (0.093) at +0.60 eV."]}, "run_times": {"this_property": ["Our DFT code, r²SCAN single point with density of states (5 atoms, 8×8×8 k-mesh, 15×15×15 k-mesh for the density of states): 20 s on 4 vCPUs (AMD EPYC)."]}}